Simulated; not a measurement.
{"formula": "Th2MgRuTl", "space_group": "P2_1/m", "property": "electric field gradients and quadrupole couplings", "method": {"name": "r²SCAN", "program": "dft", "known_error": "In our tests on 74 crystals, 83 quadrupole couplings of various elements lay typically 10% from the measured ones, and within 25% four times in five, though small ones can be far off."}, "notes": ["The gradients are for atoms at rest. Vzz is the tensor's principal value of largest size. A coupling is the size of eQVzz/h, for the isotope's tabulated quadrupole moment Q (Stone, IAEA, INDC(NDS)-0833, 2021). A site's number counts its element's sites in the structure's order.", "Spin–orbit coupling is left out, which can move the gradients at and beside Th and Tl. In our tests it moved some heavy elements' by next to nothing, and Bi's in Bi₂Se₃ by over half."], "values": {"sites": {"Th1": {"Vzz_1e21_V_per_m2": -8.17, "asymmetry": 0.48, "isotope": "229Th", "quadrupole_coupling_size_MHz": 614, "highest_NQR_line_MHz": 177}, "Th2": {"Vzz_1e21_V_per_m2": -17.1, "asymmetry": 0.47, "isotope": "229Th", "quadrupole_coupling_size_MHz": 1288, "highest_NQR_line_MHz": 372}, "Mg": {"Vzz_1e21_V_per_m2": -1.65, "asymmetry": 0.08, "Vzz_axis": "towards a neighbouring Ru", "isotope": "25Mg", "quadrupole_coupling_size_MHz": 7.95, "highest_NQR_line_MHz": 2.38}, "Ru": {"Vzz_1e21_V_per_m2": -18.2, "asymmetry": 0.32, "isotope": "101Ru", "quadrupole_coupling_size_MHz": 202, "highest_NQR_line_MHz": 59.4}, "Tl": {"Vzz_1e21_V_per_m2": 24.6, "asymmetry": 0.33}}}, "structure": {"cell": {"a": 8.241, "b": 4.036, "c": 8.371, "beta": 108.1}, "sites": [["Th", "2e", 0.0115, 0.25, 0.2304], ["Th", "2e", 0.6596, 0.25, 0.4104], ["Mg", "2e", 0.3525, 0.25, 0.9326], ["Ru", "2e", 0.1181, 0.25, 0.6179], ["Tl", "2e", 0.6846, 0.25, 0.8239]], "relaxed_in": "r²SCAN", "starting_structure": "a calculated one from the Alexandria database"}, "ground_state": {"method": "r²SCAN", "program": "dft", "energy_above_hull_meV_per_atom": 0, "magnetic_order": "none"}, "notes_on_the_results": {"notes": ["At Th1, Th2, Ru and Tl, a coarser mesh of k-points may change the gradient by up to a quarter, or by 0.04 × 10²¹ V/m² where it is small.", "We haven't compared a gradient at Th1, Th2 and Tl with measurement, so the known error doesn't cover it."]}, "run_times": {"this_property": ["r²SCAN single point with electric field gradients, 2 runs (10 atoms): 44 s (1,440 k-points) and 45 s (704 k-points) on 16 vCPUs (Intel Xeon)."]}}